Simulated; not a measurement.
{"formula": "C11H14Cl2F4N2OOs", "space_group": "P-1", "property": "Mössbauer parameters", "of": {"nucleus": "189Os"}, "method": {"name": "r²SCAN+rVV10", "program": "dft", "known_error": "These runs use the DFT code's usual PAW data, as the ground state did."}, "notes": ["The parameters are for atoms at rest. Velocities are for the γ ray of 36.2 keV. The coupling is eQVzz, for the ground level's tabulated quadrupole moment Q of +860 mb (Stone, IAEA, INDC(NDS)-0833, 2021). A site's number counts its element's sites in the structure's order.", "The hyperfine field rests on the calculated magnetic order, leaves out its orbital and dipolar parts, which can be as large, and isn't given as a value. It has hardly been tested at this nucleus, and may be several times off.", "The isomer shift is against a source of ¹⁸⁹Ir, from the density at the nucleus by a straight line that is fitted to the measured shifts of 5 sites. So few sites, none of them in an alloy, make the known error itself unsure, and three of them are complex ions, which we calculated in salts of our own choice. We haven't compared this nucleus's calculated couplings with measured ones.", "Spin–orbit coupling is left out, which can move the gradients at and beside Os. In our tests it moved some heavy elements' by next to nothing, and Bi's in Bi₂Se₃ by over half.", "The gradients are those of the magnetic state, whose order, uneven filling of the orbitals or slight distortion can give a site a gradient or an asymmetry that the structure's symmetry forbids.", "The gradient at Os depends on how its open d shell is filled, which spin–orbit coupling, left out here, can change. In our tests on four salts of Fe with nearly degenerate d orbitals, the splittings were mostly 1.6 to 3 times too large.", "The remaining notes are on the crystal's structure and ground state.", "Without a U, the gap in r²SCAN+rVV10 of a compound with moments on an open d shell can be several times too narrow.", "The magnetic orders were compared without spin–orbit coupling, which is strong on Os, and can change which is lowest.", "r²SCAN+rVV10 can choose the wrong magnetic order, or give one to a crystal that really has none."], "caution": "The crystal's structure or ground state is in some doubt; see the notes after the results.", "values": {"sites": {"Os1": {"isomer_shift_mm_per_s": 1.19, "quadrupole_coupling_mm_per_s": 24.83, "Vzz_1e21_V_per_m2": 34.9, "asymmetry": 0.08, "Vzz_axis": "at 18° to its shortest bond (to F)", "contact_hyperfine_field_T": null}, "Os2": {"isomer_shift_mm_per_s": 1.18, "quadrupole_coupling_mm_per_s": 20.72, "Vzz_1e21_V_per_m2": 29.1, "asymmetry": 0.15, "Vzz_axis": "towards a neighbouring F", "contact_hyperfine_field_T": null}}, "mean_isomer_shift_mm_per_s": 1.19}, "structure": {"cell": {"a": 7.73, "b": 9.832, "c": 10.342, "alpha": 83.4, "beta": 67.66, "gamma": 74.84}, "sites": [["N", "2i", 0.1706, 0.1764, 0.3569], ["N", "2i", 0.2867, 0.3148, 0.1498], ["H", "2i", 0.0175, 0.2896, 0.8187], ["H", "2i", 0.0018, 0.2964, 0.2464], ["H", "2i", 0.0782, 0.3954, 0.3402], ["H", "2i", 0.1643, 0.3751, 0.7312], ["H", "2i", 0.133, 0.3208, 0.0218], ["H", "2i", 0.1713, 0.297, 0.5087], ["H", "2i", 0.1771, 0.0472, 0.2087], ["H", "2i", 0.2609, 0.0857, 0.6503], ["H", "2i", 0.259, 0.6665, 0.9373], ["H", "2i", 0.2694, 0.8267, 0.338], ["H", "2i", 0.3103, 0.8455, 0.5625], ["H", "2i", 0.2798, 0.6468, 0.1749], ["H", "2i", 0.4122, 0.3445, 0.8042], ["H", "2i", 0.4528, 0.3114, 0.2689], ["Os", "1a", 0, 0, 0], ["Os", "1h", 0.5, 0.5, 0.5], ["C", "2i", 0.1196, 0.3036, 0.2763], ["C", "2i", 0.1936, 0.1905, 0.4776], ["C", "2i", 0.1983, 0.0485, 0.3061], ["C", "2i", 0.2442, 0.0727, 0.5535], ["C", "2i", 0.2488, 0.9284, 0.3791], ["C", "2i", 0.2713, 0.9398, 0.5043], ["C", "2i", 0.2705, 0.3244, 0.0236], ["C", "2i", 0.3898, 0.668, 0.9515], ["C", "2i", 0.4024, 0.6587, 0.0827], ["C", "2i", 0.4264, 0.3378, 0.905], ["C", "2i", 0.4522, 0.3185, 0.1641], ["O", "2i", 0.0356, 0.3853, 0.8017], ["Cl", "2i", 0.2363, 0.56, 0.4285], ["Cl", "2i", 0.319, 0.0208, 0.8914], ["F", "2i", 0.0499, 0.8481, 0.8795], ["F", "2i", 0.06, 0.8731, 0.1473], ["F", "2i", 0.3478, 0.6098, 0.6633], ["F", "2i", 0.4058, 0.3341, 0.6]], "relaxed_in": "r²SCAN+rVV10", "starting_structure": "a measured one from the Crystallography Open Database"}, "ground_state": {"method": "r²SCAN+rVV10", "program": "dft", "energy_above_hull_meV_per_atom": 245, "magnetic_order": "ferromagnetic", "kind_of_order_is_decided_in_this_method": false}, "notes_on_the_results": {"notes": ["At Os1 the calculation gives a contact hyperfine field of −87.9 T, counted as positive along the crystal's net spin moment.", "At Os2 the calculation gives a contact hyperfine field of −87.5 T, counted as positive along the crystal's net spin moment.", "By Löwdin's projections in the DFT code, Os1's d orbitals hold 5.90 electrons, and dxy + dx²−y² − (dxz + dyz)/2 − dz² is +0.81, with z along the axis of Vzz; Os2's d orbitals hold 5.91 electrons, and dxy + dx²−y² − (dxz + dyz)/2 − dz² is +0.79, with z along the axis of Vzz. These counts move charge from anions to cations, so they compare only between sites with like neighbours, and to about 0.03 electron. A positive imbalance makes Vzz more positive, but uneven p orbitals, which aren't counted, often outweigh it.", "The remaining notes are on the crystal's structure and ground state.", "Its volume ends 5% smaller than in the measured structure from which it began. The calculation leaves out thermal and zero-point expansion.", "The magnetic order is undecided, since the lowest states are too close to rank with confidence."]}, "run_times": {"this_property": ["r²SCAN+rVV10 single point with electric field gradients (70 atoms, 80 k-points, spin-polarised): 2.4 min on 16 vCPUs (Intel Xeon).", "r²SCAN+rVV10 single point (70 atoms, 80 k-points, spin-polarised): 5.8 min on 16 vCPUs (Intel Xeon).", "Together these used 2.2 vCPU-hours."]}}